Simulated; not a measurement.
{"formula": "BaPd2Au10", "space_group": "Fmmm", "property": "Bader charges", "method": {"name": "r²SCAN, with Bader's analysis of the density", "program": "our DFT code", "known_error": "In our tests on over 100 crystals, our DFT code's and VASP's mean charges of an element differed by 0.01 e in the median, and by about 0.3 e at most, in perchlorates, where our DFT code's match a calculation with all the electrons."}, "notes": ["Sites are numbered by element in the order of the structure's list, and are given only where an element's atoms differ by 0.05 e or more.", "A Bader charge is not an oxidation state: in a salt it's usually smaller, and in an alloy it also counts how the atoms share the space.", "Our own script averages the atoms' charges, and gives any maximum of the density on a bond between two like atoms of a non-metal or metalloid to those atoms.", "Electrons between the atoms, as in an electride, count as an atom's unless the density has a maximum there.", "The values leave out spin–orbit coupling."], "structure": {"cell": {"a": 5.682, "b": 13.159, "c": 13.384}, "sites": [["Ba", "4a", 0, 0, 0], ["Pd", "8d", 0.25, 0, 0.25], ["Au", "8e", 0.25, 0.25, 0], ["Au", "16m", 0, 0.1097, 0.3874], ["Au", "16m", 0, 0.1715, 0.1773]], "relaxed_in": "r²SCAN", "starting_structure": "a calculated one from the Alexandria database"}, "values": {"mean_charges_e": {"Ba": 1.41, "Pd": -0.01, "Au": -0.14}, "charges_of_unlike_sites_e": {"Au1": -0.11, "Au2": -0.17, "Au3": -0.11}, "mean_basin_volumes_Å3": {"Ba": 23.0, "Pd": 16.0, "Au": 19.5}}, "ground_state": {"method": "r²SCAN", "program": "our DFT code", "energy_above_hull_meV_per_atom": 25, "magnetic_order": "none"}, "run_times": {"this_property": ["Our DFT code, r²SCAN single point with Bader charges (13 atoms, 360 k-points): 19 s on 16 vCPUs (AMD EPYC)."]}}